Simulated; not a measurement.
{"reaction": "[Fe(H₂O)₆]³⁺ + C₆H₆NO₆³⁻ ⇌ [Fe(C₆H₆NO₆)(H₂O)₂] + 4 H₂O", "what": "Binding of C₆H₆NO₆³⁻, to give Fe(III) with 1 × nitrilotriacetate, at a net charge of 0", "ligand": {"name": "nitrilotriacetate", "as_a_neutral_molecule": "C₆H₉NO₆", "SMILES_without_its_movable_protons,_and_with_its_donors_numbered": "[N:1](CC([O-:4])=[O:5])(CC([O-:6])=[O:7])CC([O-:2])=[O:3]"}, "about": "An equilibrium in water at 25 °C and infinite dilution, of the sort that decides what wet etches, cleans and polishes dissolve and keep in solution. A complex here has one central atom, and is given in its lowest form found, with whatever number of bound waters that has. Ions and ligands are crossed to fill series, so many of these species would really precipitate, polymerise or react further, or form too slowly to be seen, and none of that is considered.", "series": ["Binding of C₆H₆NO₆³⁻, to give M(III) with 1 × nitrilotriacetate, at a net charge of 0", "Binding of L, with a charge of −3, to give Fe(III) with 1 × L, at a net charge of 0", "Binding of C₆H₆NO₆³⁻, to give Fe(III) with n × nitrilotriacetate, at a net charge of +3 − 3n"], "method": {"solvent": "There are two models of the water, both inside a continuum. The fuller one gives each solute 12 explicit outer waters, beyond any that are bound to its centre. The other has no outer waters. The continuum has no hydrogen bonds, and hydrates small or highly charged ions too weakly, so without outer waters a reaction that neutralises charge is often too favourable by many powers of ten.", "structures": "The learned potential OrbMol-v2, with a cheap continuum and corrections from DFT, searched the number of bound waters, the donors, the protons' places, the shape and the conformation. The lowest forms were then relaxed in B3LYP-D4 by PySCF, in C-PCM water with SMD's radii, with def2-SVP on H to F, def2-TZVP on heavier atoms (less the main groups' f functions), and diffuse functions on N, chalcogens and halogens. They were ranked by their free energy in ωB97M-V, the main method, less 8 kJ/mol for each bound water, which is our estimate of its gain from outer waters. The lowest was given outer waters, as were any close second and any likely form with one or two more bound waters, which may last only among outer ones. The lowest of those was then taken, by that method and the potential's vibrations, or by DFT's own where those were in doubt. It's used in every method. The model with no outer waters uses the form from which that cluster was begun, which needn't be its own lowest. Except under its clusters, a species is described below as it is with no outer waters.", "outer_waters": "The learned potential searched about 250 arrangements of the outer waters on that form, and B3LYP-D4 relaxed the whole of the likeliest cluster in which the solute keeps its protons and ligands. Its vibrations are from one-sided differences of DFT's forces, less the potential's estimate of their anharmonic error. A solute X has the chemical potential of X(H₂O)₁₂, less that of (H₂O)₁₂ at a twelfth of the liquid's concentration. One minimum so stands for the liquid's many arrangements. Bound waters may come off as it relaxes, which leaves more than 12 outer ones, and those further ones are subtracted at water's own chemical potential. The solute's conformation isn't searched again among the waters, so it may keep an inner hydrogen bond that they would really open. A free ligand, or an ion with only water's ligands, usually has the mean of two or three independent searches. Any CCSD(T) value with outer waters is ωB97M-V's, plus what CCSD(T) changes in the reaction without them, in which each proton is for this counted as H₃O⁺ less H₂O. There is none if a species has another form among the waters.", "free_energies": "All methods share the terms for nuclear motion: a rigid rotor with B3LYP-D4's unscaled harmonic vibrations, from differences of its forces, with Grimme's free-rotor entropy for modes under about 100 cm⁻¹. Small imaginary wavenumbers, which waters' nearly free turns often give, count as real. The terms include the spin's multiplicity and the symmetry number, which for a complex and its clusters is that of its donors on the nearest ideal polyhedron, halved if it's chiral and its ligand isn't. A linear complex has the whole molecule's, if that is larger. Other forms, conformers and orbital degeneracy aren't counted. Solutes are at 1 mol/L, and water is the pure liquid.", "stand_ins": "So it searched again, with a closed-shell element standing in for the centre, for the forms of [Fe(C₆H₆NO₆)(H₂O)₂]. DFT relaxed both results with the real element, and the second was taken if it was clearly lower or a new form.", "energies": "Final energies are single points by PySCF, in the def2-TZVPD basis with density fitting, in SMD's continuum of water at 25 °C, with SMD18's radii for Br and I and at least 2 Å for each metal. Elements past Kr have def2's scalar-relativistic core potentials, and there is no other relativity, no spin–orbit coupling and no counterpoise correction. The second continuum is C-PCM, with 1.2 times the van der Waals radii (1.32 Å for H, and at least 2.4 Å for metals) and no surface tensions. The values in a vacuum are on the same structures. There most ions with two or more negative charges don't bind their last electrons, which only the basis holds in. Open shells are unrestricted. Several fillings of the centre's open shell were tried where its levels lie close.", "water": "With outer waters, a water molecule's chemical potential is the step from (H₂O)₁₂ to (H₂O)₁₃, by the means of about 16 searches of each. Without them, it's that of one molecule in the continuum, at 55.34 mol/L.", "properties": "Charges, spins and Wiberg's bond orders are of ωB97M-V's orbitals in SMD, in intrinsic atomic orbitals that are built on the free atoms' Hartree–Fock orbitals. The frontier levels are that calculation's too, where the lowest empty one is often a diffuse state, and the dipole is about the centre of mass.", "tests": "Of 464 species that were searched again with twice the starts, 13 came out over 14 kJ/mol lower with outer waters, which is 2.5 powers of ten in a constant, and 13 as much higher. The largest fall was 25 kJ/mol. Of 925 searches of outer waters on ions that had several, 1 ended over 25 kJ/mol above their middle one, or the lower of two. Such a stray is left out, but wouldn't be noticed in a complex with a ligand, which nearly always has only one. In 189 reactions with no outer waters, ωB97M-V/def2-QZVPPD was 2.9 kJ/mol from the main method on average (4.2% of their free energies' mean size). In 189 reactions with no outer waters, ωB97M-V by Psi4 was 0.9 kJ/mol from the main method on average (1.3% of their free energies' mean size).", "runs": "The runs below include those on rival forms, whose warnings needn't apply to the forms that are used."}, "results": [{"model": "with 12 outer waters", "equation": "[Fe(H₂O)₆]³⁺ + C₆H₆NO₆³⁻ ⇌ [Fe(C₆H₆NO₆)(H₂O)₂] + 4 H₂O", "known_error": "Against 553 binding constants that were measured, or follow from measured constants, ωB97M-V's values with 12 outer waters were 2.5 powers of ten off on average (50% of their mean size), with a mean error of +1.8. The other methods' average misses were: PBE0-D3(BJ) 3.3, r²SCAN-D4 2.9, CCSD(T) 2.5 (on 131). Between like-charged cases that differ only in the ion or the ligand, the 2741 changes were off by 67% of their measured mean size, and 92% of the 1754 of a power of ten or more had the right sign. Within one oxidation state, the 2708 changes were off by 67% of their measured mean size, and 92% of the 1736 of a power of ten or more had the right sign. The check of ωB97M-V, whose marks were 2 powers of ten, 50% and 85%, was missed. For the 80 with a ligand that we class, like this one, as binding by three or more donors, the mean error was +6.2, with a standard deviation of 4.0. For the 7 with this case's charges, the mean error was +5.8, with a standard deviation of 2.9. For the 19 with this ion, the mean error was +2.4, with a standard deviation of 4.2. For the 9 with this ligand, the mean error was +6.3, with a standard deviation of 2.3.", "scatter": "Independent searches of one solute's outer waters scatter by about 6 kJ/mol, which here is a standard deviation of about 1.3 in the value.", "log₁₀ K of binding": {"ωB97M-V": 23.9, "PBE0-D3(BJ)": 27.3, "r²SCAN-D4": 26.5}, "agreement": "The 3 methods agree in sign, and span 3.4, or 14% of ωB97M-V's value. They share the structures and the model of the water, whose errors aren't in that spread."}, {"model": "with no outer waters", "equation": "[Fe(H₂O)₆]³⁺ + C₆H₆NO₆³⁻ ⇌ [Fe(C₆H₆NO₆)(H₂O)₂] + 4 H₂O", "known_error": "Against 553 binding constants that were measured, or follow from measured constants, ωB97M-V's values with no outer waters were 9.3 powers of ten off on average (185% of their mean size), with a mean error of +9.3. The other methods' average misses were: PBE0-D3(BJ) 10.0, r²SCAN-D4 10.1, LC-ωPBE-D3(BJ) 10.4, CCSD(T) 9.1 (on 188). Between like-charged cases that differ only in the ion or the ligand, the 2741 changes were off by 121% of their measured mean size, and 93% of the 1754 of a power of ten or more had the right sign. Within one oxidation state, the 2708 changes were off by 120% of their measured mean size, and 93% of the 1736 of a power of ten or more had the right sign. The check of ωB97M-V, whose marks were 2 powers of ten, 50% and 85%, was missed. For the 80 with a ligand that we class, like this one, as binding by three or more donors, the mean error was +16.8, with a standard deviation of 9.9. For the 7 with this case's charges, the mean error was +27.5, with a standard deviation of 6.1. For the 19 with this ion, the mean error was +18.2, with a standard deviation of 9.7. For the 9 with this ligand, the mean error was +24.1, with a standard deviation of 7.1.", "log₁₀ K of binding": {"ωB97M-V": 50.3, "PBE0-D3(BJ)": 52.5, "r²SCAN-D4": 52.6, "LC-ωPBE-D3(BJ)": 53.7}, "agreement": "The 4 methods agree in sign, and span 3.4, or 7% of ωB97M-V's value. They share the structures and the model of the water, whose errors aren't in that spread.", "in_another_continuum": {"ωB97M-V in C-PCM": 69.8}}], "free_energy's_parts_kJ_per_mol": {"ωB97M-V energy in a vacuum": -3448.0, "ωB97M-V SMD solvation": 3227.6, "B3LYP-D4 nuclear motion, with spin and symmetry": -66.6, "total with no outer waters": -287.0, "ωB97M-V change to the model with outer waters": 150.6, "total with 12 outer waters": -136.4}, "species": [{"species": "[Fe(H₂O)₆]³⁺", "spin": "sextet", "spins_tried": ["sextet"], "ωB97M-V_⟨S²⟩": 8.754, "coordination_number": 6, "shape": "octahedral", "bonds_to_the_centre": [{"donor": "H₂O", "B3LYP-D4_lengths_Å": [2.031, 2.032, 2.033, 2.034, 2.035, 2.036], "ωB97M-V_bond_orders": [0.27, 0.26, 0.27, 0.27, 0.27, 0.27]}], "ωB97M-V_charges_e": {"Fe": 2.03, "H₂O, on average": 0.16}, "ωB97M-V_spin_on_the_centre": 4.42, "most_positive_proton": {"on": "O", "ωB97M-V_charge_e": 0.46, "B3LYP-D4_bond_length_Å": 0.974}, "ωB97M-V_levels_eV": {"highest filled": -12.939, "lowest empty": -2.692}, "ωB97M-V_dipole_D": 3.85, "ωB97M-V_SMD_solvation_energy_kJ_per_mol": -1959.8, "B3LYP-D4_zero_point_energy_kJ_per_mol": 389.2, "symmetry_number": 24, "searched": {"relaxations by the learned potential": 264, "constitutions ranked by DFT": 7, "forms that DFT began to relax": 4}, "its_clusters_with_outer_waters": [{"hydrogen_bonds_given_to_the_outer_waters": 12, "hydrogen_bonds_taken_from_them": 2, "ωB97M-V_charge_on_them_e": 1.03, "B3LYP-D4_bonds_to_the_centre_Å": {"H₂O": [2.023, 2.024, 2.038, 2.044, 2.055, 2.057]}, "ωB97M-V_chemical_potential_less_that_with_no_outer_waters_kJ_per_mol": -102.1}, {"hydrogen_bonds_given_to_the_outer_waters": 12, "hydrogen_bonds_taken_from_them": 1, "ωB97M-V_charge_on_them_e": 1.04, "B3LYP-D4_bonds_to_the_centre_Å": {"H₂O": [2.01, 2.022, 2.025, 2.03, 2.066, 2.083]}, "ωB97M-V_chemical_potential_less_that_with_no_outer_waters_kJ_per_mol": -101.3}, {"hydrogen_bonds_given_to_the_outer_waters": 12, "hydrogen_bonds_taken_from_them": 1, "ωB97M-V_charge_on_them_e": 1.06, "B3LYP-D4_bonds_to_the_centre_Å": {"H₂O": [2.021, 2.022, 2.025, 2.046, 2.066, 2.074]}, "ωB97M-V_chemical_potential_less_that_with_no_outer_waters_kJ_per_mol": -102.6}]}, {"species": "C₆H₆NO₆³⁻", "spin": "singlet", "ωB97M-V_most_negative_donor's_charge_e": -0.8, "ωB97M-V_levels_eV": {"highest filled": -8.394, "lowest empty": 1.098}, "ωB97M-V_dipole_D": 8.41, "ωB97M-V_SMD_solvation_energy_kJ_per_mol": -1629.6, "B3LYP-D4_zero_point_energy_kJ_per_mol": 333.8, "symmetry_number": 3, "searched": {"relaxations by the learned potential": 264, "constitutions ranked by DFT": 1, "forms that DFT began to relax": 5}, "its_clusters_with_outer_waters": [{"hydrogen_bonds_given_to_the_outer_waters": 0, "hydrogen_bonds_taken_from_them": 13, "ωB97M-V_charge_on_them_e": -0.99, "ωB97M-V_chemical_potential_less_that_with_no_outer_waters_kJ_per_mol": -47.3}, {"hydrogen_bonds_given_to_the_outer_waters": 0, "hydrogen_bonds_taken_from_them": 12, "ωB97M-V_charge_on_them_e": -0.97, "ωB97M-V_chemical_potential_less_that_with_no_outer_waters_kJ_per_mol": -48.7}, {"hydrogen_bonds_given_to_the_outer_waters": 0, "hydrogen_bonds_taken_from_them": 12, "ωB97M-V_charge_on_them_e": -0.95, "ωB97M-V_chemical_potential_less_that_with_no_outer_waters_kJ_per_mol": -50.7}]}, {"species": "[Fe(C₆H₆NO₆)(H₂O)₂]", "spin": "sextet", "spins_tried": ["sextet"], "ωB97M-V_⟨S²⟩": 8.756, "coordination_number": 6, "shape": "distorted octahedral", "opposite_each_other": ["H₂O and amine N of C₆H₆NO₆", "H₂O and carboxyl O of C₆H₆NO₆", "carboxyl O of C₆H₆NO₆ and carboxyl O of C₆H₆NO₆"], "bonds_to_the_centre": [{"donor": "carboxyl O of C₆H₆NO₆", "B3LYP-D4_lengths_Å": [1.969, 1.971, 1.974], "ωB97M-V_bond_orders": [0.34, 0.35, 0.35]}, {"donor": "amine N of C₆H₆NO₆", "B3LYP-D4_lengths_Å": [2.241], "ωB97M-V_bond_orders": [0.24]}, {"donor": "H₂O", "B3LYP-D4_lengths_Å": [2.082, 2.119], "ωB97M-V_bond_orders": [0.21, 0.19]}], "ωB97M-V_charges_e": {"Fe": 1.89, "C₆H₆NO₆": -2.13, "H₂O, on average": 0.12}, "ωB97M-V_spin_on_the_centre": 4.29, "most_positive_proton": {"on": "O", "ωB97M-V_charge_e": 0.45, "B3LYP-D4_bond_length_Å": 0.973}, "ωB97M-V_levels_eV": {"highest filled": -9.86, "lowest empty": -1.233}, "ωB97M-V_dipole_D": 13.49, "ωB97M-V_SMD_solvation_energy_kJ_per_mol": -238.7, "B3LYP-D4_zero_point_energy_kJ_per_mol": 475.7, "symmetry_number": 1, "searched": {"relaxations by the learned potential": 924, "constitutions ranked by DFT": 96, "forms that DFT began to relax": 18}, "other_forms": [{"form": "[Fe(C₆H₆NO₆)(H₂O)₃]", "spin": "sextet", "shape": "capped octahedral", "donors": {"amine N of C₆H₆NO₆": 1, "carboxyl O of C₆H₆NO₆": 3, "H₂O": 3}, "free_energy_above_it_with_no_outer_waters_kJ_per_mol": {"ωB97M-V": 8.0, "PBE0-D3(BJ)": 13.6, "r²SCAN-D4": 3.4, "LC-ωPBE-D3(BJ)": 17.1}}, {"form": "[Fe(C₆H₆NO₆)(H₂O)]", "spin": "sextet", "shape": "trigonal bipyramidal", "donors": {"amine N of C₆H₆NO₆": 1, "carboxyl O of C₆H₆NO₆": 3, "H₂O": 1}, "free_energy_above_it_with_no_outer_waters_kJ_per_mol": {"ωB97M-V": 15.9, "PBE0-D3(BJ)": 9.8, "r²SCAN-D4": 12.5, "LC-ωPBE-D3(BJ)": 8.4}}], "B3LYP-D4_harmonic_wavenumbers_cm⁻¹": "23 48 62 70 77 91 133 152 157 171 199 208 226 237 278 287 295 320 331 346 359 378 389 392 415 505 516 542 568 598 618 630 638 722 737 740 918 926 950 963 974 984 1013 1127 1137 1235 1287 1310 1324 1326 1346 1354 1361 1376 1417 1421 1452 1564 1567 1659 1668 1683 3070 3075 3078 3131 3136 3137 3731 3739 3810 3822", "B3LYP-D4_atoms_Å": "Fe 0.000 0.000 0.000; N -1.142 1.169 1.534; C -1.680 2.345 0.805; C -1.565 2.265 -0.716; O -0.792 1.346 -1.199; O -2.163 3.087 -1.411; C -0.135 1.547 2.545; C 1.232 1.761 1.899; O 1.412 1.144 0.771; O 2.097 2.435 2.456; C -2.198 0.265 2.034; C -2.555 -0.820 1.021; O -1.653 -1.066 0.124; O -3.616 -1.437 1.112; H -2.733 2.516 1.073; H -1.122 3.246 1.103; H -0.436 2.442 3.111; H -0.011 0.719 3.257; H -1.828 -0.267 2.923; H -3.102 0.819 2.328; O 0.934 -0.803 -1.678; O 0.857 -1.538 1.178; H 1.054 -0.232 -2.456; H 1.766 -1.292 -1.557; H 0.565 -2.453 1.028; H 1.823 -1.563 1.282", "forms_compared_with_outer_waters": {"about": "Each is from its own search, and as DFT left it. Their free energies are by ωB97M-V and the learned potential's vibrations, and are unsure by about 10 kJ/mol. ", "forms": [{"form": "[Fe(C₆H₆NO₆)(H₂O)₂]", "spin": "sextet", "shape": "octahedral", "donors": {"amine N of C₆H₆NO₆": 1, "carboxyl O of C₆H₆NO₆": 3, "H₂O": 2}, "free_energy_kJ_per_mol": 0}, {"form": "[Fe(C₆H₆NO₆)(H₂O)₃]", "spin": "sextet", "shape": "capped octahedral", "donors": {"amine N of C₆H₆NO₆": 1, "carboxyl O of C₆H₆NO₆": 3, "H₂O": 3}, "free_energy_kJ_per_mol": 8}]}, "its_clusters_with_outer_waters": [{"hydrogen_bonds_given_to_the_outer_waters": 4, "hydrogen_bonds_taken_from_them": 5, "ωB97M-V_charge_on_them_e": 0.06, "B3LYP-D4_bonds_to_the_centre_Å": {"carboxyl O of C₆H₆NO₆": [1.982, 1.982, 2.015], "amine N of C₆H₆NO₆": [2.268], "H₂O": [1.995, 2.056]}, "ωB97M-V_chemical_potential_less_that_with_no_outer_waters_kJ_per_mol": -36.5}], "the_first_cluster's_B3LYP-D4_atoms_Å": "Fe 0.000 0.000 0.000; N -1.029 0.800 1.856; C -1.408 2.198 1.531; C -1.287 2.554 0.053; O -0.601 1.760 -0.687; O -1.801 3.598 -0.374; C 0.001 0.721 2.912; C 1.403 0.876 2.335; O 1.519 0.700 1.064; O 2.365 1.102 3.081; C -2.194 -0.074 2.085; C -2.682 -0.739 0.805; O -1.866 -0.738 -0.187; O -3.795 -1.289 0.777; H -2.431 2.413 1.872; H -0.739 2.892 2.062; H -0.165 1.459 3.711; H -0.027 -0.279 3.370; H -1.907 -0.898 2.754; H -3.025 0.465 2.563; O 0.837 -0.272 -1.791; O 0.528 -1.882 0.638; H 0.625 0.286 -2.591; H 1.373 -1.093 -2.010; H 0.212 -2.598 0.008; H 1.514 -2.005 0.717; O -3.994 -3.430 -0.986; H -3.996 -2.672 -0.355; H -3.432 -3.101 -1.723; O 2.232 -2.497 -2.045; H 1.511 -3.123 -1.828; H 2.719 -2.400 -1.198; O -1.612 -0.690 -4.788; H -0.985 0.022 -4.516; H -1.150 -1.178 -5.486; O 0.108 1.263 -3.842; H 0.808 1.540 -4.452; H -0.362 2.097 -3.572; O -2.054 -2.189 -2.533; H -1.898 -1.674 -3.363; H -2.045 -1.537 -1.800; O -1.171 3.572 -3.133; H -1.429 3.608 -2.182; H -1.992 3.729 -3.625; O 3.196 -2.195 0.604; H 3.701 -1.461 1.045; H 3.538 -3.016 0.990; O -2.168 -5.260 0.002; H -2.884 -4.639 -0.282; H -2.158 -5.207 0.969; O 4.533 -0.197 1.890; H 3.833 0.357 2.309; H 4.986 0.397 1.273; O -5.559 -1.212 2.925; H -5.279 -1.914 3.531; H -4.906 -1.245 2.190; O -0.211 -3.693 -1.161; H -0.808 -4.346 -0.721; H -0.814 -3.186 -1.759; O -6.551 -4.061 -1.819; H -5.634 -3.850 -1.520; H -6.627 -5.022 -1.718"}], "run_times": ["a search by a learned potential (OrbMol-v2, with a cheap continuum), with single points by B3LYP-D4 in C-PCM water in PySCF, 2 runs (3 to 22 atoms): 18 to 140 s each on 8 vCPUs (AMD EPYC, Intel Xeon).", "relaxation of the likeliest forms by B3LYP-D4 in C-PCM water, in PySCF, 2 runs (19 to 22 atoms): 450 to 554 s each on 8 vCPUs (AMD EPYC).", "a search by a learned potential (OrbMol-v2, with a cheap continuum), with single points and forces by B3LYP-D4 in C-PCM water in PySCF (22 atoms): 166 s on 8 vCPUs (AMD EPYC).", "relaxation of the likeliest forms by B3LYP-D4 in C-PCM water, in PySCF (3 atoms): 17 s on 4 vCPUs (AMD EPYC).", "vibrations by B3LYP-D4 in C-PCM water, in PySCF (3 atoms): 5 s on 4 vCPUs (AMD EPYC).", "def2-TZVPD single points in PySCF, in four functionals in SMD water, and in ωB97M-V also in C-PCM and a vacuum, 8 runs (3 to 22 atoms): 11 to 880 s each on 4 vCPUs (AMD EPYC).", "vibrations by B3LYP-D4 in C-PCM water, in PySCF, 3 runs (19 to 23 atoms): 302 to 1,019 s each on 16 vCPUs (AMD EPYC).", "a search of outer waters by a learned potential (OrbMol-v2, with a cheap continuum), 8 runs (55 to 65 atoms): 836 to 1,620 s each on 32 vCPUs (AMD EPYC, Intel Xeon).", "relaxation with outer waters by B3LYP-D4 in C-PCM water, in PySCF, 6 runs (55 atoms): 857 to 1,444 s each on 16 vCPUs (AMD EPYC, Intel Xeon).", "vibrations with outer waters by B3LYP-D4 in C-PCM water, in PySCF, 21 runs (55 to 62 atoms): 1,480 to 4,609 s each on 32 vCPUs (AMD EPYC, Intel Xeon).", "def2-TZVPD single points in PySCF, in three functionals in SMD water, 3 runs (55 atoms): 1,292 to 1,897 s each on 16 vCPUs (AMD EPYC).", "a search by a learned potential (OrbMol-v2, with a cheap continuum), with single points by B3LYP-D4 in C-PCM water in PySCF (19 atoms): 186 s on 16 vCPUs (AMD EPYC).", "def2-TZVPD single points in PySCF, in three functionals in SMD water, 4 runs (55 to 62 atoms): 986 to 1,710 s each on 32 vCPUs (AMD EPYC, Intel Xeon).", "a search by a learned potential (OrbMol-v2, with a cheap continuum), with single points and forces by B3LYP-D4 in C-PCM water in PySCF, 2 runs (35 atoms): 1,483 to 2,792 s each on 16 vCPUs (Intel Xeon).", "relaxation of the likeliest forms by B3LYP-D4 in C-PCM water, in PySCF, 2 runs (29 to 32 atoms): 1,324 to 4,177 s each on 16 vCPUs (AMD EPYC).", "a search by a learned potential (OrbMol-v2, with a cheap continuum and a closed-shell stand-in for the centre), with single points and forces by B3LYP-D4 in C-PCM water in PySCF (35 atoms): 2,626 s on 16 vCPUs (Intel Xeon).", "def2-TZVPD single points in PySCF, in four functionals in SMD water, and in ωB97M-V also in C-PCM and a vacuum, 4 runs (23 to 29 atoms): 854 to 1,581 s each on 8 vCPUs (AMD EPYC).", "vibrations by B3LYP-D4 in C-PCM water, in PySCF, 2 runs (26 to 29 atoms): 1,168 to 1,202 s each on 32 vCPUs (AMD EPYC).", "relaxation with outer waters by B3LYP-D4 in C-PCM water, in PySCF, 2 runs (62 to 65 atoms): 1,583 to 2,192 s each on 32 vCPUs (AMD EPYC).", "def2-TZVPD single points in PySCF, in three functionals in SMD water (65 atoms): 2,015 s on 60 vCPUs (Intel Xeon)."]}